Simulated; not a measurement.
{"formula": "TaAl", "space_group": "Cmcm", "property": "electric field gradients and quadrupole couplings", "method": {"name": "r²SCAN", "program": "dft", "known_error": "In our tests on 74 crystals, 83 quadrupole couplings of various elements lay typically 10% from the measured ones, and within 25% four times in five, though small ones can be far off."}, "notes": ["The gradients are for atoms at rest. Vzz is the tensor's principal value of largest size. A coupling is the size of eQVzz/h, for the isotope's tabulated quadrupole moment Q (Stone, IAEA, INDC(NDS)-0833, 2021).", "Spin–orbit coupling is left out, which can move the gradients at and beside Ta. In our tests it moved some heavy elements' by next to nothing, and Bi's in Bi₂Se₃ by over half."], "caution": "Some of these results are doubtful; see the notes after them.", "structure": {"cell": {"a": 2.898, "b": 10.478, "c": 4.356}, "sites": [["Ta", "4c", 0, 0.1717, 0.25], ["Al", "4c", 0, 0.4312, 0.25]], "relaxed_in": "r²SCAN", "starting_structure": "a guess, made by putting other elements into a known structure and scaling its cell"}, "values": {"sites": {"Ta": {"Vzz_1e21_V_per_m2": -27.3, "asymmetry": 0.33, "isotope": "181Ta", "quadrupole_coupling_size_MHz": 2090, "highest_NQR_line_MHz": 443}, "Al": {"Vzz_1e21_V_per_m2": 1.83, "asymmetry": 0.63, "Vzz_axis": "along a (towards a neighbouring Al)", "isotope": "27Al", "quadrupole_coupling_size_MHz": 6.49, "highest_NQR_line_MHz": 1.82}}}, "ground_state": {"method": "r²SCAN", "program": "dft", "energy_above_hull_meV_per_atom": 75, "magnetic_order": "none"}, "notes_on_the_results": {"notes": ["By Löwdin's projections, Al's p orbital along the axis of Vzz holds 0.74 electrons, and the two across it 0.82 each on average. These counts move charge from anions to cations, so they compare only between sites with like neighbours, and to about 0.03 electron. In our tests an imbalance of under 0.2 electron followed the gradient poorly.", "At Ta, a coarser mesh of k-points may change the gradient by up to a quarter, or by 0.04 × 10²¹ V/m² where it is small.", "The remaining notes are on the crystal's structure and ground state.", "The crystal's relaxation moved far from the starting structure.", "Another structure of this formula, one built by analogy with a form of VAl, in space group Cmmm, lies 24 meV per atom below the crystal."]}, "run_times": {"this_property": ["r²SCAN single point with electric field gradients, 2 runs (4 atoms): 6 s (6,048 k-points) and 12 s (15,210 k-points) on 16 vCPUs (AMD EPYC).", "r²SCAN single point (4 atoms, 3,600 k-points): 16 s on 4 vCPUs (AMD EPYC).", "Together these used 5.9 vCPU-minutes."]}}